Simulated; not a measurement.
{"formula": "Hf3NiAu2Zn3", "space_group": "P-62m", "property": "electric field gradients and quadrupole couplings", "method": {"name": "r²SCAN", "program": "our DFT code", "known_error": "These runs use's own PAW data, which differ from the ground state's."}, "notes": ["The gradients are for atoms at rest. Vzz is the tensor's principal value of largest size. A coupling is the size of eQVzz/h, for the isotope's tabulated quadrupole moment Q (Stone, IAEA, INDC(NDS)-0833, 2021).", "Spin–orbit coupling is left out, which can move the gradients at and beside Hf and Au. In our tests it moved some heavy elements' by next to nothing, and Bi's in Bi₂Se₃ by over half."], "caution": "Some of these results are doubtful; see the notes after them.", "structure": {"cell": {"a": 7.031, "c": 3.563}, "sites": [["Hf", "3f", 0.3854, 0, 0], ["Ni", "1a", 0, 0, 0], ["Au", "2d", "1/3", "2/3", 0.5], ["Zn", "3g", 0.7531, 0, 0.5]], "relaxed_in": "r²SCAN", "starting_structure": "a calculated one from the Open Quantum Materials Database"}, "values": {"sites": {"Hf": {"Vzz_1e21_V_per_m2": 8.89, "asymmetry": 0.32, "isotope": "177Hf", "quadrupole_coupling_size_MHz": 724, "highest_NQR_line_MHz": 154}, "Ni": {"Vzz_1e21_V_per_m2": 0.46, "asymmetry": 0.0, "isotope": "61Ni", "quadrupole_coupling_size_MHz": 1.81, "highest_NQR_line_MHz": 0.905}, "Au": {"Vzz_1e21_V_per_m2": 24.6, "asymmetry": 0.0, "Vzz_axis": "along c", "isotope": "197Au", "quadrupole_coupling_size_MHz": 326, "highest_NQR_line_MHz": 163}, "Zn": {"Vzz_1e21_V_per_m2": 1.41, "asymmetry": 0.98, "isotope": "67Zn", "quadrupole_coupling_size_MHz": 4.17, "highest_NQR_line_MHz": 1.11}}}, "ground_state": {"method": "r²SCAN", "program": "our DFT code", "energy_above_hull_meV_per_atom": 33, "magnetic_order": "none"}, "notes_on_the_results": {"notes": ["By Löwdin's projections in our DFT code, Au's d orbitals hold 9.47 electrons, and dxy + dx²−y² − (dxz + dyz)/2 − dz² is +0.01, with z along the axis of Vzz. These counts move charge from anions to cations, so they compare only between sites with like neighbours, and to about 0.03 electron. A positive imbalance makes Vzz more positive, but uneven p orbitals, which aren't counted, often outweigh it.", "The gradient at Au is less sure than the known error says. Those of linear gold(I) were 11 to 38% too small, and those of square-planar gold(III) up to 1.9 mm/s off, most of all where the measured one is near zero.", "The gradient at Ni is less sure than the known error says. In our repeats of gradients over 0.3 × 10²¹ V/m² that passed our other checks, our DFT code's and VASP's sizes differed by over a quarter at 17 of 48 sites of Ni, against 4% of the sites of most other elements.", "At Hf, Ni and Zn, a coarser mesh of k-points may change the gradient by up to a quarter, or by 0.04 × 10²¹ V/m² where it is small.", "Where the asymmetry is near 1, Vzz's sign and axis say little."]}, "run_times": {"this_property": ["Our DFT code, r²SCAN single point with electric field gradients (9 atoms, 3,312 k-points): 3.9 min on 4 vCPUs (Intel Xeon).", "Our DFT code, r²SCAN single point with electric field gradients on a coarser k-mesh as a check (9 atoms, 1,458 k-points): 41 s on 4 vCPUs (Intel Xeon).", "Our DFT code, r²SCAN single point (9 atoms, 686 k-points): 52 s on 4 vCPUs (AMD EPYC).", "Together these used 22 vCPU-minutes."]}}